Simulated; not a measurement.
{"formula": "Sn3O2F2", "space_group": "Pnma", "property": "effective masses", "method": {"name": "r²SCAN+rVV10 without spin–orbit coupling or phonons, as the bare bands' conductivity masses, averaged over each edge's carriers at 300 K", "program": "The DFT code and BoltzTraP2 26.3.1", "known_error": "In our tests against HSE06 with spin–orbit coupling, r²SCAN's mean masses were 8% off for the electrons of 12 semiconductors and 13% off for the holes of nine, which were mostly too light."}, "notes": ["A carrier's mass is the harmonic mean over directions.", "The distance to the next band is the least at one k-point, among the states within 0.1 eV of the edge.", "Coordinates of k are in the reciprocal axes of the conventional cell.", "The remaining notes are on the crystal's structure and ground state.", "The gap in r²SCAN+rVV10 is typically 20 to 30% too narrow, by our tests."], "structure": {"cell": {"a": 12.172, "b": 5.303, "c": 8.648}, "sites": [["Sn", "4c", 0.0829, 0.25, 0.1918], ["Sn", "4c", 0.0678, 0.25, 0.5973], ["Sn", "4c", 0.2812, 0.25, 0.8703], ["O", "8d", 0.0781, 0.0019, 0.3942], ["F", "4c", 0.2481, 0.25, 0.2386], ["F", "4c", 0.3381, 0.25, 0.6458]], "relaxed_in": "r²SCAN+rVV10", "starting_structure": "a calculated one from the Materials Project"}, "values": {"electron_mass_mₑ": 1.3, "electron_masses_by_direction_mₑ": {"along b": 0.99, "along c": 1.3, "along a": 2.0}, "electron_density_of_states_mass_mₑ": 2.2, "effective_density_of_conduction_states_at_300_K_per_cm3": 8e+19, "conduction_bottom_at": "near k = (0, 0.43, 0)", "distance_to_the_next_conduction_band_eV": 0.0, "hole_mass_mₑ": 1.9, "hole_masses_by_direction_mₑ": {"along a": 0.99, "along c": 2.0, "along b": 15}, "hole_density_of_states_mass_mₑ": 4.8, "effective_density_of_valence_states_at_300_K_per_cm3": 2.6e+20, "valence_top_at": "zone-boundary point k = (0, 0.5, 0.5)", "distance_to_the_next_valence_band_eV": 0.0}, "ground_state": {"method": "r²SCAN+rVV10", "program": "dft", "energy_above_hull_meV_per_atom": 84, "magnetic_order": "none"}, "notes_on_the_results": {"notes": ["Two bands meet at the valence top, to within 5 meV."]}, "run_times": {"this_property": ["r²SCAN+rVV10 single point with band energies, 6 runs (28 atoms, 24 k-points): from 13 s (bands at 26 k-points) to 71 s (bands at 320 k-points) on 16 vCPUs, summing to 4.3 min.", "r²SCAN+rVV10 single point with band energies (28 atoms, 24 k-points, bands at 2 k-points): 13 s on 4 vCPUs (AMD EPYC).", "BoltzTraP2, band interpolation and Boltzmann transport (28 atoms, 8 bands, 581 irreducible k-points): 12 s on 4 vCPUs (AMD EPYC).", "Together these used 71 vCPU-minutes."]}}